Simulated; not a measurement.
{"formula": "RbAgO2", "space_group": "Cmcm", "property": "spin–orbit splittings at the band edges", "method": {"name": "r²SCAN with spin–orbit coupling", "program": "dft", "known_error": "In our tests on 11 semiconductors with no atom heavier than tellurium, r²SCAN's split-off energies were typically 5% under the measured ones (in Carrier and Wei, arXiv:cond-mat/0403409), while its gaps are usually too narrow, and its spin splittings have had only one test against measurement (Sakano et al., arXiv:1205.3005)."}, "notes": ["The bands, and so the gap, were made self-consistent with spin–orbit coupling, with no atom moved.", "The crystal has an inversion, which with time reversal keeps every level twofold, so no band's spins are split.", "Coordinates of k are in the reciprocal axes of the conventional cell.", "The remaining notes are on the crystal's structure and ground state.", "In our tests on oxides and fluorides of Cu or Ag that is beyond divalent, the gap in r²SCAN was typically 45 to 65% narrower than HSE06's, which may itself be too wide."], "caution": "The crystal's structure or ground state is in some doubt; see the notes after the results.", "structure": {"cell": {"a": 4.585, "b": 12.432, "c": 5.942}, "sites": [["Rb", "4c", 0, 0.2024, 0.25], ["Ag", "4c", 0, 0.4973, 0.25], ["O", "8f", 0, 0.3922, 0.5054]], "relaxed_in": "r²SCAN", "starting_structure": "a calculated one from the Materials Project"}, "values": {"r²SCAN_gap_without_the_coupling_eV": 1.46, "r²SCAN_gap_with_the_coupling_eV": 1.46, "valence_top_at": "near k = (0.33, 0, 0)", "conduction_bottom_at": "near k = (0, 1, 0.46)", "valence_spin_splitting_meV": 0, "valence_spin_splitting_coefficient_α_eV_Å": 0, "conduction_spin_splitting_meV": 0, "conduction_spin_splitting_coefficient_α_eV_Å": 0}, "ground_state": {"method": "r²SCAN", "program": "dft", "energy_above_hull_meV_per_atom": 0, "magnetic_order": "none"}, "notes_on_the_results": {"notes": ["Without the coupling, neither edge is a threefold level that lies clear of the other bands, so no split-off energy is given.", "The remaining notes are on the crystal's structure and ground state.", "Only estimates put some other structures of this formula higher, so one may still be lower. They rest partly on a stored DFT result in the DFT code's r²SCAN+rVV10, shifted by a fit to the scale of the DFT code's r²SCAN, and partly on a structure that a learned potential relaxed, and DFT didn't."]}, "run_times": {"this_property": ["r²SCAN+SOC single point with band energies (8 atoms, 48 k-points, with a search for the band edges over many further k-points): 10 s on 16 vCPUs (Intel Xeon)."]}}